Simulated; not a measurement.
{"formula": "Rb2LiVI6", "space_group": "C2/m", "property": "Bader charges", "method": {"name": "r²SCAN+U+rVV10 (U = 1 eV on V), with Bader's analysis of the density", "program": "our DFT code", "known_error": "In our tests on over 100 crystals, our DFT code's and VASP's mean charges of an element differed by 0.01 e in the median, and by about 0.3 e at most, in perchlorates, where our DFT code's match a calculation with all the electrons."}, "notes": ["A Bader charge is not an oxidation state: in a salt it's usually smaller, and in an alloy it also counts how the atoms share the space.", "Our own script averages the atoms' charges, and gives any maximum of the density on a bond between two like atoms of a non-metal or metalloid to those atoms.", "The values leave out spin–orbit coupling.", "The remaining notes are on the crystal's structure and ground state.", "In our tests on five chlorides and bromides, the gap in r²SCAN with a U was up to 1.5 eV too narrow.", "With spin–orbit coupling a gap in r²SCAN+U+rVV10 is usually too narrow, so it needn't be nearer the real one than the gap without.", "r²SCAN+U+rVV10 can choose the wrong magnetic order, or give one to a crystal that really has none."], "caution": "The crystal's structure or ground state is in some doubt; see the notes after the results.", "values": {"mean_charges_e": {"Rb": 0.85, "Li": 0.91, "V": 1.47, "I": -0.68}, "mean_basin_volumes_Å3": {"Rb": 30.2, "Li": 4.2, "V": 11.7, "I": 48.6}}, "structure": {"cell": {"a": 13.736, "b": 8.005, "c": 8.257, "beta": 125.86}, "sites": [["Rb", "4i", 0.2514, 0, 0.7513], ["Li", "2a", 0, 0, 0], ["V", "2d", 0, 0.5, 0.5], ["I", "4i", 0.255, 0, 0.1895], ["I", "8j", 0.0357, 0.2553, 0.2994]], "relaxed_in": "r²SCAN+U+rVV10 (U = 1 eV on V)", "starting_structure": "a calculated one from the Alexandria database"}, "ground_state": {"method": "r²SCAN+U+rVV10", "program": "our DFT code", "energy_above_hull_meV_per_atom": 36, "magnetic_order": "antiferromagnetic", "kind_of_order_is_decided_in_this_method": false}, "notes_on_the_results": {"notes": ["The remaining notes are on the crystal's structure and ground state.", "The magnetic order is undecided, since the lowest states are too close to rank with confidence. The spins lie 7.9 Å or more apart and hardly couple, so they would be paramagnetic at all but the lowest temperatures.", "The ground state's band edges weren't searched for again with spin–orbit coupling, so its gap with that may be too wide."]}, "run_times": {"this_property": ["Our DFT code, r²SCAN+U+rVV10 single point with Bader charges (20 atoms, 60 k-points, spin-polarised): 45 s on 16 vCPUs (AMD EPYC)."]}}